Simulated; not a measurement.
{"formula": "Sc5MgAl3", "space_group": "P6_3/mcm", "property": "Bader charges", "method": {"name": "r²SCAN, with Bader's analysis of the density", "program": "our DFT code", "known_error": "In our tests on over 100 crystals, our DFT code's and VASP's mean charges of an element differed by 0.01 e in the median, and by about 0.3 e at most, in perchlorates, where our DFT code's match a calculation with all the electrons."}, "notes": ["A Bader charge is not an oxidation state: in a salt it's usually smaller, and in an alloy it also counts how the atoms share the space.", "Our own script averages the atoms' charges, and gives any maximum of the density on a bond between two like atoms of a non-metal or metalloid to those atoms.", "Electrons between the atoms, as in an electride, count as an atom's unless the density has a maximum there."], "caution": "Some of these results are doubtful; see the notes after them.", "structure": {"cell": {"a": 8.474, "c": 6.066}, "sites": [["Sc", "4d", "1/3", "2/3", 0], ["Sc", "6g", 0.3166, 0, 0.25], ["Mg", "2b", 0, 0, 0], ["Al", "6g", 0.6508, 0, 0.25]], "relaxed_in": "r²SCAN", "starting_structure": "a calculated one from the Alexandria database"}, "values": {"mean_charges_e": {"Sc": 1.24, "Mg": null, "Al": -2.45}, "mean_basin_volumes_Å3": {"Sc": 13.8, "Mg": 8.6, "Al": 36.5}, "electrons_outside_the_atoms_per_formula_unit": null}, "ground_state": {"method": "r²SCAN", "program": "our DFT code", "energy_above_hull_meV_per_atom": 13, "magnetic_order": "ferromagnetic", "kind_of_order_is_decided_in_this_method": false}, "notes_on_the_results": {"notes": ["The density has maxima away from the nuclei, whose 0.15 electrons per formula unit belong to no atom.", "Some are so faint that a small change of the density could remove them. Mg has +1.28 e with them and about +1.13 without, so its charge is not settled.", "The remaining notes are on the crystal's structure and ground state.", "The magnetic order is undecided, since the lowest states are too close to rank with confidence. DFT often gives a metal weak moments that the real one lacks, so this one's may not be real."]}, "run_times": {"this_property": ["Our DFT code, r²SCAN single point with Bader charges (18 atoms, 288 k-points, spin-polarised): 38 s on 16 vCPUs (AMD EPYC)."]}}